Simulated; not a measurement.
{"series": "Permittivity and gap: anatase TiO₂ with n times 1 Sr for Ti and 2 Ta for Ti, in the lowest arrangement found, stress-free", "what_changes": "the share", "about": "These values are gathered from the members' own records, and the series may have further members that aren't given here. A pair of members is compared in the methods that have both. The methods disagree on it if two put it in opposite orders, each by more than any stated margin, and it's otherwise too close to tell if one is within that margin. Signs are counted likewise. A percentage is null where the mean size is within the margin. Agreement between methods doesn't show that they're right.", "quantities": [{"quantity": "1000 over the mean static permittivity", "methods_and_checks": [{"for": ["n = 0"], "about": "DFT in VASP at 0 K, in small ordered cells, from structures that the learned potential PET-MAD proposed. Each functional has its own relaxations. A ferroelectric cell's permittivity is that of one frozen domain. So a dopant or strain that makes it more polar can lower it here, and yet raise it at room temperature, by bringing the Curie point nearer. No such permittivity has a check against measurements. Of the checks against measurements that bear on such cells, r²SCAN+rVV10 passed 1 and missed 2, as the members' records say."}, {"for": ["n = 1 in 16 formula units, Ti₁₃SrTa₂O₃₂", "n = 1 in 8 formula units, Ti₅SrTa₂O₁₆"], "about": "DFT in VASP at 0 K, in small ordered cells, from structures that the learned potential PET-MAD proposed. Each functional has its own relaxations. A ferroelectric cell's permittivity is that of one frozen domain. So a dopant or strain that makes it more polar can lower it here, and yet raise it at room temperature, by bringing the Curie point nearer. No such permittivity has a check against measurements. Of the checks against measurements that bear on such cells, r²SCAN+rVV10 passed 1 and missed 3, as the members' records say. It missed the check of changes with doping and alloying. A doped cell is one arrangement in one shape of cell, either of which can decide the sign of a change."}], "members": [{"member": "n = 0", "r²SCAN+rVV10": 21.0, "PBEsol": 19.3, "LDA": 22.4}, {"member": "n = 1 in 16 formula units, Ti₁₃SrTa₂O₃₂", "note": "By formal charges, its ions' shifts give a polarisation in µC/cm² of 1.8 in r²SCAN+rVV10, 1.7 in PBEsol and 1.8 in the LDA.", "r²SCAN+rVV10": 24.5, "PBEsol": 22.6, "LDA": 25.2}, {"member": "n = 1 in 8 formula units, Ti₅SrTa₂O₁₆", "note": "By formal charges, its ions' shifts give a polarisation in µC/cm² of 10.4 in r²SCAN+rVV10, 10.2 in PBEsol and 11.1 in the LDA. Its own record lists a doubt.", "r²SCAN+rVV10": 26.2, "PBEsol": 24.0, "LDA": 28.5}], "agreement": {"margin": 0.4, "all methods": {"on_each_member's_sign": {"agree": 3, "disagree": 0}, "on_each_pair's_order": {"agree": 3, "disagree": 0}}, "PBEsol against r²SCAN+rVV10": {"on_each_member's_sign": {"agree": 3, "disagree": 0}, "on_each_pair's_order": {"agree": 3, "disagree": 0}, "mean_difference": -1.93, "mean_absolute_difference_as_percent_of_the_mean_size": 8.1, "mean_absolute_difference_in_changes_between_members_as_percent_of_their_mean_size": 9.6}, "LDA against r²SCAN+rVV10": {"on_each_member's_sign": {"agree": 3, "disagree": 0}, "on_each_pair's_order": {"agree": 3, "disagree": 0}, "mean_difference": 1.47, "mean_absolute_difference_as_percent_of_the_mean_size": 6.1, "mean_absolute_difference_in_changes_between_members_as_percent_of_their_mean_size": 30.8}}}, {"quantity": "the permittivity between fields of ±1 MV/cm along the most polarisable axis", "methods_and_checks": [{"for": ["n = 0"], "about": "DFT in VASP at 0 K, in small ordered cells, from structures that the learned potential PET-MAD proposed. Each functional has its own relaxations. Of the checks against measurements that bear on such cells, r²SCAN+rVV10 passed none and missed 1, as the members' records say."}, {"for": ["n = 1 in 16 formula units, Ti₁₃SrTa₂O₃₂", "n = 1 in 8 formula units, Ti₅SrTa₂O₁₆"], "about": "DFT in VASP at 0 K, in small ordered cells, from structures that the learned potential PET-MAD proposed. Each functional has its own relaxations. Of the checks against measurements that bear on such cells, r²SCAN+rVV10 passed none and missed 1, as the members' records say. A doped cell is one arrangement in one shape of cell, either of which can decide the sign of a change."}], "members": [{"member": "n = 0", "r²SCAN+rVV10": 57.3, "PBEsol": 62.6, "LDA": 53.1}, {"member": "n = 1 in 16 formula units, Ti₁₃SrTa₂O₃₂", "r²SCAN+rVV10": 48.0, "PBEsol": 52.2, "LDA": 47.6}, {"member": "n = 1 in 8 formula units, Ti₅SrTa₂O₁₆", "note": "Its own record lists a doubt.", "r²SCAN+rVV10": 60.5, "PBEsol": 85.9, "LDA": 48.1}], "agreement": {"margin": 1.6, "all methods": {"on_each_member's_sign": {"agree": 3, "disagree": 0}, "on_each_pair's_order": {"agree": 1, "disagree": 1, "too_close_to_tell": 1}}, "PBEsol against r²SCAN+rVV10": {"on_each_member's_sign": {"agree": 3, "disagree": 0}, "on_each_pair's_order": {"agree": 3, "disagree": 0}, "mean_difference": 11.6, "mean_absolute_difference_as_percent_of_the_mean_size": 21.0, "mean_absolute_difference_in_changes_between_members_as_percent_of_their_mean_size": 169.6}, "LDA against r²SCAN+rVV10": {"on_each_member's_sign": {"agree": 3, "disagree": 0}, "on_each_pair's_order": {"agree": 1, "disagree": 1, "too_close_to_tell": 1}, "mean_difference": -5.67, "mean_absolute_difference_as_percent_of_the_mean_size": 10.3, "mean_absolute_difference_in_changes_between_members_as_percent_of_their_mean_size": 96.0}}}, {"quantity": "the gap, in eV", "methods_and_checks": [{"for": ["n = 0"], "about": "DFT in VASP at 0 K, in small ordered cells, from structures that the learned potential PET-MAD proposed. Each functional has its own relaxations, but for the hybrids and any G₀W₀, which are on the r²SCAN+rVV10 structures. Of the checks against measurements that bear on such cells, HSE06 passed 1 and missed none, as the members' records say."}, {"for": ["n = 1 in 16 formula units, Ti₁₃SrTa₂O₃₂", "n = 1 in 8 formula units, Ti₅SrTa₂O₁₆"], "about": "DFT in VASP at 0 K, in small ordered cells, from structures that the learned potential PET-MAD proposed. Each functional has its own relaxations, but for the hybrids and any G₀W₀, which are on the r²SCAN+rVV10 structures. Of the checks against measurements that bear on such cells, HSE06 passed 1 and missed none, as the members' records say. A doped cell is one arrangement in one shape of cell, either of which can decide the sign of a change."}], "members": [{"member": "n = 0", "r²SCAN+rVV10": 2.55, "PBEsol": 2.14, "LDA": 2.11, "HSE06": 3.69, "dielectric-dependent hybrid": 3.5, "G₀W₀": 3.91}, {"member": "n = 1 in 16 formula units, Ti₁₃SrTa₂O₃₂", "r²SCAN+rVV10": 2.23, "PBEsol": 1.84, "LDA": 1.8, "HSE06": 3.36, "dielectric-dependent hybrid": 3.33}, {"member": "n = 1 in 8 formula units, Ti₅SrTa₂O₁₆", "note": "Its own record lists a doubt.", "r²SCAN+rVV10": 2.56, "PBEsol": 2.14, "LDA": 2.19, "HSE06": 3.68, "dielectric-dependent hybrid": 3.79}], "agreement": {"margin": 0.02, "all methods": {"on_each_member's_sign": {"agree": 3, "disagree": 0}, "on_each_pair's_order": {"agree": 2, "disagree": 0, "too_close_to_tell": 1}}, "PBEsol against r²SCAN+rVV10": {"on_each_member's_sign": {"agree": 3, "disagree": 0}, "on_each_pair's_order": {"agree": 2, "disagree": 0, "too_close_to_tell": 1}, "mean_difference": -0.407, "mean_absolute_difference_as_percent_of_the_mean_size": 16.6, "mean_absolute_difference_in_changes_between_members_as_percent_of_their_mean_size": 9.1}, "LDA against r²SCAN+rVV10": {"on_each_member's_sign": {"agree": 3, "disagree": 0}, "on_each_pair's_order": {"agree": 2, "disagree": 0, "too_close_to_tell": 1}, "mean_difference": -0.413, "mean_absolute_difference_as_percent_of_the_mean_size": 16.9, "mean_absolute_difference_in_changes_between_members_as_percent_of_their_mean_size": 21.2}, "HSE06 against r²SCAN+rVV10": {"on_each_member's_sign": {"agree": 3, "disagree": 0}, "on_each_pair's_order": {"agree": 2, "disagree": 0, "too_close_to_tell": 1}, "mean_difference": 1.13, "mean_absolute_difference_as_percent_of_the_mean_size": 46.2, "mean_absolute_difference_in_changes_between_members_as_percent_of_their_mean_size": 6.1}, "dielectric-dependent hybrid against r²SCAN+rVV10": {"on_each_member's_sign": {"agree": 3, "disagree": 0}, "on_each_pair's_order": {"agree": 2, "disagree": 0, "too_close_to_tell": 1}, "mean_difference": 1.09, "mean_absolute_difference_as_percent_of_the_mean_size": 44.7, "mean_absolute_difference_in_changes_between_members_as_percent_of_their_mean_size": 84.8}}}]}